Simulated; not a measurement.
{"formula": "AgI", "space_group": "F-43m", "property": "the electronic and static permittivities, Born charges and optical vibrations at Γ", "method": {"name": "the dielectric response, starting from the crystal as relaxed in r²SCAN+rVV10", "program": "our DFT code", "run_in": "r²SCAN+rVV10", "as_run": ["Our DFT code calculated the response to a field by perturbation theory in r²SCAN, and the vibrations at Γ from displacements in r²SCAN+rVV10, for the relaxed crystal."], "by_quantity": ["birefringence: r²SCAN, of the electrons alone, at long wavelengths; in size", "electronic permittivity: r²SCAN", "refractive index: r²SCAN, of the electrons alone, at long wavelengths"], "in_general": "Perturbation theory gives the electronic permittivity and, except in most magnets, the Born charges. Where it can't take the ground state's functional, another stands in. Harmonic vibrations give the ions' part. Against measurements, r²SCAN's electronic permittivity was typically 5% off (HSE06's 2%), at worst 31% high or 66% low, and the top frequency 3%. Across 120 crystals, r²SCAN's static permittivity was typically 4% off below 20, and 21% above. Our DFT code gives the electrons' response and force constants. A repeat uses VASP. Our own scripts take slopes where runs give only forces or Berry phases, impose symmetry and sum rules, find the modes, and apply Gonze and Lee's formulas."}, "notes": ["Our DFT code calculated the response to a field by perturbation theory in r²SCAN, and the vibrations at Γ from displacements in r²SCAN+rVV10, for the relaxed crystal."], "structure": {"cell": {"a": 6.518}, "sites": [["Ag", "4a", 0, 0, 0], ["I", "4c", 0.25, 0.25, 0.25]], "relaxed_in": "r²SCAN+rVV10", "starting_structure": "a measured one from the Crystallography Open Database"}, "values": {"electronic_permittivity": "4.71 (in r²SCAN)", "static_permittivity": 6.4, "refractive_index": "2.171 (in r²SCAN)", "birefringence": "0 (in r²SCAN)", "lowest_optical_vibration_at_Γ_in_cm⁻¹": 104, "highest_vibration_at_Γ_without_the_longitudinal_shift_in_cm⁻¹": 104, "highest_vibration_at_Γ_with_the_longitudinal_shift_in_cm⁻¹": 120}, "notes_on_the_results": {"notes": ["Electronic permittivity ε∞, with the ions held: 4.71. Well below the gap and above the vibrations, the mean gives a refractive index of 2.171.", "Born charges in e, as means over directions: Ag +1.20, I −1.20.", "Static permittivity, with the ions free and the cell held: 6.35. The ions' part comes from the vibration at 104 cm⁻¹, whose kinetic energy is 54% Ag and 46% I.", "Optical vibrations at Γ, without the longitudinal shift, in cm⁻¹: 104* (×3). Those marked * are infrared-active. With the field that a long polar wave brings, the highest frequency in any direction is 120 cm⁻¹."]}, "run_times": {"this_calculation": ["Our DFT code, r²SCAN+rVV10 finite-difference Γ-point phonons with their ground state (2 atoms, 6×6×6 k-mesh): 16 s on 4 vCPUs (AMD EPYC).", "Our DFT code, r²SCAN DFPT permittivity and Born charges with their ground state (2 atoms, 6×6×6 k-mesh, 6×6×6 k-mesh for the field's response in a reduced basis): 17 s on 4 vCPUs (AMD EPYC).", "Together these used 2.2 vCPU-minutes."]}}